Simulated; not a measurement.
{"formula": "Fe2NiPt5", "space_group": "Pbam", "property": "a calculation that gave no result", "of": {"calculation": "magnetocrystalline anisotropy", "settings": {"functional": "r2SCAN", "self-consistent": false}}, "method": {"name": "magnetocrystalline anisotropy, for the crystal as relaxed in r²SCAN", "program": "dft"}, "notes": ["The remaining notes are on the crystal's structure and ground state.", "r²SCAN puts the magnetic metals Cr, Fe and Co too low in energy beside many of their compounds, so one that has been made can seem unstable, most of all where that element is among its competing phases.", "r²SCAN can give a metal moments that are too large, or that the real one lacks, and can choose the wrong order."], "structure": {"cell": {"a": 5.419, "b": 10.802, "c": 3.866}, "sites": [["Fe", "4g", 0.2428, 0.3755, 0], ["Ni", "2b", 0, 0, 0.5], ["Pt", "2d", 0, 0.5, 0.5], ["Pt", "4g", 0.2325, 0.1179, 0], ["Pt", "4h", 0.0183, 0.7553, 0.5]], "relaxed_in": "r²SCAN", "starting_structure": "a calculated one from the Alexandria database"}, "ground_state": {"method": "r²SCAN", "program": "dft", "energy_above_hull_meV_per_atom": 7, "magnetic_order": "ferromagnetic"}, "notes_on_the_results": {"notes": ["The anisotropy is not settled, since the spins' response to spin–orbit coupling comes out unstable. An unstable response may be the method's fault, or the calculated collinear order may be no minimum."]}, "run_times": {"this_calculation": ["r²SCAN single point with force-theorem magnetic anisotropy, stopped by an error, 3 runs (16 atoms, 216 k-points, spin-polarised): 87 s to 6.8 min each on 16 vCPUs, summing to 9.8 min."]}}